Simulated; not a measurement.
{"formula": "CaIrCu", "space_group": "Imma", "property": "optical response and colour of a metal", "method": {"name": "r²SCAN", "program": "dft", "known_error": "In our tests on 21 metals, its reflectance near 633 nm missed the measured one by 4 percentage points in the median, but by 19 to 28 in copper, TiN and AuAl₂, and in an earlier test by 38 in VN."}, "notes": ["The spectrum is that of independent particles, without local fields or spin–orbit coupling. The free electrons' damping isn't calculated, but taken as 0.1 eV. The transitions between bands are smeared by 0.1 eV, and their lifetimes, which would smooth peaks and dips, are left out.", "A reflectance is a flat surface's at normal incidence, and the colour is that of its mirror reflection in daylight. They and ε are means over polarisations. The film is free-standing and has that mean ε, and the sunlight is AM1.5G. The sphere is far smaller than the wavelength, and a value for a range is a mean over photon energy.", "r²SCAN puts the filled d bands of Cu too high, so any transitions from them begin too low, in a true metal by some tenths of an eV. These are the figures of the magnetic order that is given, and can change much with that order. The plasma energy and colour can be far off if the moments are false.", "The lowest plasmon is taken as the first energy at which ε₁ rises through zero with an ε₂ under 2, or under 5 if that zero is sharp. The strongest peak of energy loss can lie far higher. Over 8 eV ε₁ often grazes zero, so the plasmon can be many eV wide, and another zero could have counted. Its energy hasn't been tested against measurement.", "The remaining notes are on the crystal's structure and ground state.", "The magnetic orders were compared without spin–orbit coupling, which is strong on Ir, and can change which is lowest."], "caution": "The crystal's structure or ground state is in some doubt; see the notes after the results.", "values": {"unscreened_plasma_energy_of_free_electrons_eV": 4.18, "least_unscreened_plasma_energy_over_polarisations_eV": 3.01, "polarisation_of_plasmon_and_onset": "along b", "lowest_plasmon_eV": 11.7, "interband_onset_eV": null, "reflectance_percent": {"450 nm": 56, "550 nm": 55, "633 nm": 60, "650 nm": 60}, "permittivity_at_633_nm": {"ε1": -3.6, "ε2": 20}, "interband_ε2": {"0.5 eV": 46, "0.75 eV": 36, "1 eV": 32, "1.25 eV": 26, "1.5 eV": 23, "2 eV": 19, "3 eV": 11, "5 eV": 5.6}, "plasmonic_quality_−ε1/ε2_at_633_nm": 0.18, "colour_CIELAB": {"L*": 80, "a*": 2, "b*": 1, "C*": 2}, "sunlight_absorbed_by_an_opaque_piece_percent": 40, "daylight_through_a_10_nm_film_percent": 25, "width_of_hyperbolic_range_eV": 0.0, "absorption_of_a_small_sphere_in_water_um2_per_um3": {"400 to 700 nm": 18, "700 to 1350 nm": 4.5}, "mean_interband_ε2_from_800_to_2500_nm": 32}, "structure": {"cell": {"a": 5.209, "b": 5.264, "c": 7.473}, "sites": [["Ca", "4e", 0, 0.25, 0.6301], ["Ir", "4a", 0, 0, 0], ["Cu", "4c", 0.25, 0.25, 0.25]], "relaxed_in": "r²SCAN", "starting_structure": "a calculated one from the Alexandria database"}, "ground_state": {"method": "r²SCAN", "program": "dft", "energy_above_hull_meV_per_atom": 0, "magnetic_order": "ferromagnetic"}, "notes_on_the_results": {"notes": ["The DFT code found the electrons' ground state again for the spectrum, with its own PAW datasets, at the structure that an earlier build had relaxed. Its warning of lost_moment is only that some moments ended smaller than they began. We checked that they keep the ground state's order, and roughly its sizes. The spectrum's ε₁ includes, at each photon energy, the part from the empty bands above those that are summed, and from the atoms' cores where their datasets allow that.", "The free electrons' plasma energy is 4.18 eV (3.0 along a, 5.6 along b and 3.5 along c). The plasmon is given for light polarised along b, where the crystal conducts best. That polarisation's ε₁ first rises through zero at 7.59 eV, but with an ε₂ of 2.9 that is too damped to count as a plasmon. With such a loss a zero counts only if its width is under a fifth of its energy, and this one's width is 5.42 eV. The lowest zero that is sharp, or has little loss, is the plasmon at 11.70 eV.", "For light polarised along b, the ε₂ of the transitions between bands is already over 1 at 0.3 eV, the lowest energy that is looked at, so no onset is given. A clear window, in which it stays under 1 just above the plasmon, is looked for only where the plasmon lies under 5 eV.", "At 633 nm, by axis, ε is 5.0 + 19i along a, −11 + 13i along b and −4.8 + 27i along c. Depending on the polarisation, it reflects 50% along a, 68% along b and 62% along c, a contrast of 18 points.", "The absorption of a small sphere of it in water has no strong, clear peak between 0.5 and 5 eV, but rises to 81 μm² per μm³ by 5 eV. The sphere's plasmon needs ε₁ near −3.5 and a small ε₂.", "From 0.58 eV to 2.78 eV, ε₁ is negative for one polarisation and positive for another, and that is the widest of several such stretches. But to count as hyperbolic it has to be larger in size than ε₂ in both, and no such range is 0.05 eV wide. Within that stretch it comes nearest at 1.52 eV, where ε is 9.6 + 18i along a, −19 + 23i along b and 6.4 + 30i along c.", "ε₁ only grazes zero at the plasmon of 11.70 eV, so a small change in ε₁ would remove that crossing. At energies just above the plasmon it stays under 0.03, and it turns negative again at 11.94 eV. Its widest positive stretch after that is from 12.72 eV to the spectrum's end, at 24.00 eV.", "The remaining notes are on the crystal's structure and ground state.", "DFT often gives a metal weak moments that the real one lacks, so this one's may not be real.", "Spin–orbit coupling takes the ground state's largest spin moment from 0.34 to 0.22 μB."]}, "run_times": {"this_property": ["r²SCAN single point with independent-particle optics (6 atoms, 10×10×10 k-mesh, 53 empty bands, k·p interpolation between the k-points, spin-polarised): 37 s on 16 vCPUs (Intel Xeon)."]}}